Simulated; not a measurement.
{"material": "amorphous Si₆₆Y₃₄ oxynitride with 58% N", "family": "silicate glasses and oxynitrides", "design": {"base": "Si", "second": "Y", "second_percent": 34, "third": null, "third_percent": 0, "fourth": null, "fourth_percent": 0, "nitrogen": 58}, "nominal_atomic_percent": {"N": 34.02, "O": 24.63, "Si": 27.29, "Y": 14.06}, "method": "One cell of this glass, which learned potentials quenched from the melt and DFT then relaxed. One cell's values scatter about the glass's. Springs kept the hot anions from pairing. So fast a quench leaves more disorder than a real glass has, and the composition may really crystallise or unmix. VASP then calculated the cells in r²SCAN+rVV10 at one k-point, without spin. A cell counts as relaxed if no force is over 0.15 eV/Å. A learned potential proposes how the ions follow a strain or a field, and directions in which it slides are pinned. That can leave one cell's modulus a fifth too high. The moduli are Voigt's averages, an upper bound. Neighbours are counted within 1.32 times the cation's usual distance to its three nearest anions, and their means are over the cations. The mean bond length averages each kind of bond's median. The formation energy is from the elements' crystals and molecules, whose runs had their own cutoff and k-meshes, with no correction. The electrons' responses are plain r²SCAN's. The spectrum is of independent electrons on a finer mesh, with the empty bands raised by HSE06's shift. Tauc's line is fitted where α is 30,000 to 200,000 per cm, and no gap is given where it ends well below the cells' lowest transitions. The index is at 633 nm, from ε∞ in a finite field, with that spectrum's dispersion.", "check_against_measurements": {"summary": "Against measurements on dense films and bulk glasses of oxides and oxynitrides, this method's mean error, and its root-mean-square error in a change, were: density 1% low and 5% (45 cases); Young's modulus 18% low and 21% (29 cases); index 1% high and 3% (34 cases); dielectric constant κ 3% low and 37% (76 cases); Tauc gap 13% low and 23% (31 cases, and 1 with no value). Over amorphous materials of all sorts, they were 1% high and 2% for 50 bond lengths, and 1% high and 13% for 53 coordination numbers. No formation energy or thermal conductivity was compared.", "properties": {"density": {"bar": "met", "least_change_taken_as_resolved": "12%"}, "Young's modulus": {"bar": "missed, with an error in a change of 21% (23% among films), against a bar of 11% and 64% for predicting no change", "least_change_taken_as_resolved": "26%"}, "refractive index": {"bar": "missed, with an error in a change of 4.1% among films, against a bar of 3.5% and 19% for predicting no change", "least_change_taken_as_resolved": "7%"}, "dielectric constant κ": {"bar": "missed, with an error in a change of 37% (45% among films), against a bar of 15% and 90% for predicting no change", "least_change_taken_as_resolved": "45%"}, "Tauc gap": {"bar": "missed, with an error in a change of 23%, against a bar of 9% and 39% for predicting no change", "least_change_taken_as_resolved": "26%"}, "mean bond length": {"bar": "missed, with an error in a change of 2.7% among films, against a bar of 2% and 22% for predicting no change", "least_change_taken_as_resolved": "4%"}, "mean coordination number": {"bar": "missed, with an error in a change of 13% (15% among films), against a bar of 10% and 69% for predicting no change", "least_change_taken_as_resolved": "17%"}}}, "atoms_in_the_cell": {"N": 34, "O": 24, "Si": 27, "Y": 14}, "density_g_per_cm3": 3.788, "youngs_modulus_gpa": 152.732, "mean_coordination": 4.805, "mean_bond_length_angstrom": 2.021, "formation_energy_ev_per_atom": -2.146, "static_dielectric_constant": 11.846, "refractive_index": 1.986, "tauc_gap_ev": 4.446, "bulk_modulus_gpa": 110.356, "shear_modulus_gpa": 60.162, "electronic_dielectric_constant": 3.821, "hse06_gap_between_levels_at_gamma_ev": 4.136, "failures": [], "structure_from_the_learned_potential": {"cubic_cell_side_angstrom": 10.802, "positions_angstrom": {"N": [[5.018, 9.731, 2.259], [1.699, 6.304, 3.931], [0.023, 3.569, 0.423], [7.245, 0.481, 1.676], [5.387, 2.808, 5.514], [8.422, 0.074, 6.253], [8.261, 2.899, 6.047], [9.382, 6.912, 0.015], [4.473, 8.42, 10.681], [4.708, 1.448, 3.2], [1.418, 9.939, 4.668], [1.114, 4.101, 5.064], [1.941, 8.384, 7.132], [7.922, 5.564, 2.027], [6.695, 10.078, 4.023], [3.427, 4.701, 9.55], [0.607, 0.952, 10.269], [3.604, 4.105, 3.853], [5.457, 4.306, 1.687], [8.949, 0.915, 3.889], [6.651, 5.119, 4.524], [7.201, 3.001, 3.384], [8.968, 2.326, 1.488], [9.679, 6.022, 4.907], [7.49, 8.261, 1.906], [3.231, 5.916, 1.617], [0.611, 1.931, 2.995], [2.66, 1.8, 4.964], [10.757, 9.351, 0.685], [0.026, 5.801, 7.503], [3.403, 5.929, 6.095], [0.001, 1.672, 5.813], [1.282, 3.286, 8.81], [4.149, 10.157, 5.113]], "O": [[3.275, 1.767, 9.922], [5.005, 6.952, 8.557], [3.65, 2.771, 7.559], [2.717, 8.454, 2.224], [6.312, 7.774, 5.76], [7.044, 6.377, 10.459], [7.05, 2.252, 10.392], [2.337, 0.168, 7.024], [9.298, 9.143, 4.171], [3.018, 10.729, 0.871], [4.342, 9.43, 8.015], [6.661, 9.008, 8.752], [2.286, 9.993, 9.394], [6.212, 3.599, 7.899], [10.168, 9.549, 8.787], [5.768, 1.065, 7.556], [1.206, 7.029, 10.081], [9.416, 8.058, 6.732], [8.114, 6.042, 7.33], [8.836, 0.33, 10.172], [9.526, 2.839, 9.055], [0.648, 6.899, 1.698], [3.062, 3.29, 1.325], [10.511, 4.462, 2.797]], "Si": [[6.728, 9.68, 2.249], [8.273, 10.309, 4.614], [5.148, 8.48, 9.142], [8.067, 1.283, 0.413], [2.273, 0.504, 10.317], [2.128, 6.919, 2.367], [7.93, 6.94, 0.979], [10.564, 2.992, 2.018], [0.178, 2.577, 9.851], [4.994, 10.668, 3.721], [2.609, 0.149, 5.364], [3.812, 9.247, 1.184], [9.592, 6.423, 6.569], [1.071, 2.365, 4.612], [5.191, 2.553, 7.172], [4.105, 2.526, 4.369], [2.96, 3.203, 8.957], [6.75, 4.596, 2.815], [7.983, 1.69, 2.764], [2.707, 9.633, 7.885], [2.632, 5.067, 4.892], [10.356, 10.347, 10.182], [3.828, 4.435, 2.21], [0.164, 5.292, 4.141], [0.087, 7.667, 0.326], [9.155, 1.545, 5.513], [6.954, 3.457, 5.023]], "Y": [[0.144, 10.392, 2.911], [2.889, 8.067, 5.145], [7.834, 7.138, 4.103], [4.873, 6.016, 10.665], [8.502, 7.756, 8.797], [6.067, 9.811, 6.534], [7.701, 1.853, 8.166], [1.696, 4.971, 0.166], [2.083, 6.345, 8.038], [5.775, 5.87, 6.667], [10.6, 3.684, 7.097], [4.828, 2.011, 1.051], [10.766, 9.739, 6.56], [8.631, 4.415, 0.081]]}}, "structure_relaxed_by_dft": {"cubic_cell_side_angstrom": 10.787, "positions_angstrom": {"N": [[5.016, 9.702, 2.262], [1.7, 6.305, 3.935], [0.023, 3.566, 0.42], [7.253, 0.46, 1.674], [5.389, 2.78, 5.507], [8.404, 0.084, 6.252], [8.258, 2.904, 6.04], [9.383, 6.901, 0.005], [4.461, 8.406, 10.673], [4.704, 1.449, 3.18], [1.428, 9.927, 4.663], [1.112, 4.102, 5.06], [1.937, 8.366, 7.111], [7.928, 5.543, 2.026], [6.697, 10.049, 4.017], [3.438, 4.685, 9.547], [0.599, 0.956, 10.243], [3.611, 4.104, 3.856], [5.46, 4.293, 1.69], [8.939, 0.911, 3.886], [6.639, 5.108, 4.523], [7.21, 2.992, 3.385], [8.952, 2.326, 1.478], [9.654, 6.012, 4.887], [7.485, 8.232, 1.903], [3.242, 5.927, 1.638], [0.597, 1.934, 3.0], [2.657, 1.806, 4.96], [10.742, 9.343, 0.676], [0.031, 5.814, 7.47], [3.407, 5.921, 6.095], [0.001, 1.673, 5.816], [1.272, 3.3, 8.785], [4.154, 10.163, 5.116]], "O": [[3.256, 1.769, 9.898], [4.998, 6.941, 8.554], [3.639, 2.772, 7.538], [2.702, 8.465, 2.225], [6.256, 7.751, 5.763], [7.052, 6.339, 10.44], [7.019, 2.245, 10.385], [2.332, 0.172, 7.021], [9.308, 9.13, 4.176], [3.03, 10.73, 0.866], [4.324, 9.411, 8.005], [6.648, 9.001, 8.749], [2.267, 9.968, 9.388], [6.205, 3.583, 7.899], [10.155, 9.529, 8.76], [5.746, 1.049, 7.571], [1.224, 7.031, 10.065], [9.362, 8.052, 6.697], [8.105, 6.016, 7.317], [8.817, 0.335, 10.135], [9.497, 2.848, 9.053], [0.648, 6.905, 1.7], [3.05, 3.297, 1.331], [10.518, 4.471, 2.786]], "Si": [[6.727, 9.651, 2.249], [8.272, 10.292, 4.616], [5.133, 8.472, 9.134], [8.052, 1.276, 0.412], [2.26, 0.503, 10.3], [2.122, 6.924, 2.375], [7.944, 6.914, 0.981], [10.544, 3.0, 2.013], [0.177, 2.586, 9.832], [4.989, 10.658, 3.712], [2.611, 0.159, 5.362], [3.806, 9.241, 1.188], [9.569, 6.421, 6.543], [1.068, 2.365, 4.611], [5.18, 2.539, 7.165], [4.102, 2.519, 4.359], [2.948, 3.201, 8.934], [6.761, 4.581, 2.814], [7.976, 1.68, 2.758], [2.689, 9.616, 7.879], [2.629, 5.059, 4.889], [10.336, 10.333, 10.157], [3.834, 4.437, 2.217], [0.171, 5.296, 4.135], [0.095, 7.662, 0.319], [9.144, 1.549, 5.507], [6.946, 3.446, 5.021]], "Y": [[0.164, 10.377, 2.911], [2.921, 8.051, 5.152], [7.803, 7.126, 4.115], [4.877, 5.997, 10.653], [8.482, 7.747, 8.777], [6.06, 9.791, 6.525], [7.688, 1.824, 8.158], [1.7, 4.968, 0.174], [2.081, 6.328, 8.023], [5.757, 5.841, 6.678], [10.546, 3.704, 7.076], [4.808, 2.013, 1.02], [10.744, 9.719, 6.526], [8.585, 4.394, 0.029]]}}, "run_times": ["melt and quench on the learned potential PET-MAD-S 1.6 (with VASP's single points, to correct its pressure), 6 runs (99 to 102 atoms): 5,504 to 9,431 s each on 4 vCPUs (AMD EPYC).", "r²SCAN+rVV10 relaxation in VASP, 6 runs (99 to 102 atoms): 319 to 901 s each on 16 vCPUs (AMD EPYC).", "r²SCAN response to a field in VASP, 4 runs (99 to 102 atoms): 713 to 2,649 s each on 16 vCPUs (AMD EPYC, Intel Xeon).", "r²SCAN+rVV10 force constants in VASP, 4 runs (99 to 102 atoms): 478 to 665 s each on 16 vCPUs (AMD EPYC).", "r²SCAN+rVV10 elastic constants in VASP, 6 runs (99 to 102 atoms): 788 to 1,939 s each on 16 vCPUs (AMD EPYC).", "HSE06 levels in VASP, 4 runs (99 to 102 atoms): 165 to 353 s each on 16 vCPUs (AMD EPYC).", "r²SCAN optical spectrum in VASP, 4 runs (99 to 102 atoms): 395 to 830 s each on 16 vCPUs (AMD EPYC, Intel Xeon)."]}